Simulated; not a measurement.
{"formula": "Li2Ba6Pb3(P4O13)2(P2O7)2", "space_group": "P-1", "property": "Bader charges", "method": {"name": "r²SCAN, with Bader's analysis of the density", "program": "our DFT code", "known_error": "In our tests on over 100 crystals, our DFT code's and VASP's mean charges of an element differed by 0.01 e in the median, and by about 0.3 e at most, in perchlorates, where our DFT code's match a calculation with all the electrons."}, "notes": ["Sites are numbered by element in the order of the structure's list, and are given only where an element's atoms differ by 0.05 e or more.", "A Bader charge is not an oxidation state: in a salt it's usually smaller, and in an alloy it also counts how the atoms share the space.", "Our own script averages the atoms' charges, and gives any maximum of the density on a bond between two like atoms of a non-metal or metalloid to those atoms.", "The values leave out spin–orbit coupling.", "The remaining notes are on the crystal's structure and ground state.", "The gap in r²SCAN is typically 20 to 30% too narrow, by our tests.", "With spin–orbit coupling a gap in r²SCAN is usually too narrow, so it needn't be nearer the real one than the gap without."], "caution": "The crystal's structure or ground state is in some doubt; see the notes after the results.", "values": {"mean_charges_e": {"Li": 0.91, "Ba": 1.71, "Pb": 1.54, "P": 3.86, "O": -1.57}, "charges_of_unlike_sites_e": {"O1": -1.57, "O2": -1.59, "O3": -1.62, "O4": -1.59, "O5": -1.53, "O6": -1.57, "O7": -1.59, "O8": -1.56, "O9": -1.54, "O10": -1.55, "O11": -1.61, "O12": -1.58, "O13": -1.53, "O14": -1.57, "O15": -1.62, "O16": -1.62, "O17": -1.56, "O18": -1.56, "O19": -1.58, "O20": -1.57}, "mean_basin_volumes_Å3": {"Li": 3.3, "Ba": 24.1, "Pb": 22.7, "P": 2.9, "O": 16.3}}, "structure": {"cell": {"a": 7.576, "b": 7.861, "c": 15.743, "alpha": 80.48, "beta": 84.79, "gamma": 78.63}, "sites": [["Li", "2i", 0.0068, 0.4903, 0.3088], ["Ba", "2i", 0.1616, 0.0047, 0.243], ["Ba", "2i", 0.2394, 0.6483, 0.4923], ["Ba", "2i", 0.4072, 0.6651, 0.7487], ["Pb", "1a", 0, 0, 0], ["Pb", "2i", 0.3869, 0.3036, 0.0045], ["P", "2i", 0.0314, 0.5931, 0.8779], ["P", "2i", 0.1829, 0.0497, 0.5923], ["P", "2i", 0.2152, 0.6342, 0.1436], ["P", "2i", 0.2726, 0.2566, 0.4233], ["P", "2i", 0.3318, 0.0323, 0.8437], ["P", "2i", 0.3832, 0.2595, 0.678], ["O", "2i", 0.0088, 0.1673, 0.6117], ["O", "2i", 0.0409, 0.645, 0.7805], ["O", "2i", 0.0482, 0.5862, 0.0997], ["O", "2i", 0.0945, 0.3855, 0.427], ["O", "2i", 0.1004, 0.2662, 0.0788], ["O", "2i", 0.1786, 0.9577, 0.818], ["O", "2i", 0.174, 0.6192, 0.2396], ["O", "2i", 0.1894, 0.8573, 0.6189], ["O", "2i", 0.2179, 0.5476, 0.9133], ["O", "2i", 0.2233, 0.8219, 0.1016], ["O", "2i", 0.2459, 0.0787, 0.493], ["O", "2i", 0.2588, 0.4284, 0.6488], ["O", "2i", 0.295, 0.0877, 0.9327], ["O", "2i", 0.3159, 0.1886, 0.3385], ["O", "2i", 0.3406, 0.0973, 0.64], ["O", "2i", 0.3379, 0.2179, 0.7794], ["O", "2i", 0.3835, 0.5058, 0.1175], ["O", "2i", 0.4195, 0.7453, 0.3387], ["O", "2i", 0.4248, 0.3281, 0.4533], ["O", "2i", 0.4864, 0.086, 0.168]], "relaxed_in": "r²SCAN", "starting_structure": "a measured one from the Crystallography Open Database"}, "ground_state": {"method": "r²SCAN", "program": "our DFT code", "energy_above_hull_meV_per_atom": 0, "magnetic_order": "none"}, "notes_on_the_results": {"notes": ["The remaining notes are on the crystal's structure and ground state.", "The ground state's band edges weren't searched for again with spin–orbit coupling, so its gap with that may be too wide."]}, "run_times": {"this_property": ["Our DFT code, r²SCAN single point with Bader charges (63 atoms, 50 k-points): 64 s on 16 vCPUs (AMD EPYC)."]}}